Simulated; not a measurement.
{"title": "Co-reactant's ligand exchange, on α-cristobalite SiO₂(101) with 4.9 single silanols per nm²: first Ni(acac)₂ binds at O–H and loses acac as Hacac; and in this step H₂S replaces the grafted group's acac with SH, releasing Hacac", "sort": "co-reactant's ligand exchange", "process": "Steps of this sort occur in a co-reactant's half-cycle of atomic layer deposition. These molecules and this surface are one of many combinations that were calculated for comparison, and need not be a working process.", "equation": "O–Ni(acac)* + H₂S → O–Ni(SH)* + Hacac", "notation": "A star marks what is bound to the surface. The atoms before a grafted atom count the surface's hydrogens that its ligands have taken, and it may be bonded to more. acac is acetylacetonato.", "surface": "α-cristobalite SiO₂(101) with 4.9 single silanols per nm², carrying the product of O–H* + Ni(acac)₂ → O–Ni(acac)* + Hacac. Its Ni atom is bonded to one O and one OH of the face's own", "molecules": ["Ni(acac)₂, bis(acetylacetonato)nickel", "H₂S, hydrogen sulfide", "Hacac, acetylacetone (enol)"], "series": [{"series": "on α-cristobalite SiO₂(101) with 4.9 single silanols per nm²: first M(acac)₂ binds at O–H and loses acac as Hacac; and in this step H₂S replaces the grafted group's acac with SH, releasing Hacac", "what_changes": "the central atom M", "here": "Ni"}, {"series": "on α-cristobalite SiO₂(101) with 4.9 single silanols per nm²: first NiL₂ binds at O–H and loses L as HL; and in this step H₂S replaces the grafted group's L with SH, releasing HL", "what_changes": "the ligand L", "here": "acac"}, {"series": "on α-cristobalite SiO₂(101) with 4.9 single silanols per nm²: first Ni(acac)₂ binds at O–H and loses acac as Hacac; and in this step HY replaces the grafted group's acac with Y, releasing Hacac", "what_changes": "the molecule HY", "here": "H₂S"}], "method": {"slab": "The slab was cut from the bulk crystal, with two sheets of tetrahedra. Its lowest layers are held at the bulk's places, and their cut bonds are capped with H. Its top was annealed with the learned potential PET-MAD-S 1.6, and r²SCAN+rVV10 then chose among several forms. The cell has r²SCAN+rVV10's own lattice constants. For this record DFT relaxed all but the 40 held atoms of the slab's 126 (NiSi₃₂C₅H₂₂O₆₆), in a periodic cell of 12.86 by 12.86 Å at 99° (1.63 nm²) that is 27.5 Å high.", "dft": "Plane-wave PAW DFT in our DFT code, with a cutoff of 540 eV (around which the plane waves fade out), the Γ point alone, Gaussian smearing of 0.01 eV and a dipole correction. Each gas is one molecule in a box, at the same cutoff. Structures were converged on r²SCAN+rVV10's own forces, to 0.03 eV/Å unless a doubt says otherwise, by our optimiser, in which a learned potential only chooses the next point. Each energy is then a single point with a search for lower electronic states, magnetic ones included. The values in HSE06-D3(BJ), rev-vdW-DF2, RPBE and ωB97M-V are such single points on r²SCAN+rVV10's structures, and not those methods' own minima or saddles. RPBE has no dispersion term, so can put a state that dispersion binds, as it does a large adsorbed molecule, far too high.", "search": "Paths were searched with the potential PET-MAD (PET-MAD-S 1.6, learned from r²SCAN without spin), with D3(BJ) added. From 6 choices of reacting atoms it relaxed 224 poses with the bonds half made, tried to climb from 32 of them to saddles, and drove the bonds from 20 other starts, and found 47 paths, repeats included. The choices were of these sorts: at the grafted Ni, with the molecule's hydrogen going straight to the acac; at the grafted Ni, with the molecule's proton passed on by an OH bonded to one Si; at the grafted Ni, with the molecule's proton passed on by an OH bonded to one Ni and one Si. A second learned potential made 174 further searches for saddles and relaxed 200 poses of the adsorbed gas. The path that is given began as the second potential's proposal. 7 of the lowest paths were then tried in DFT. The record gives one that runs downhill from the gas if there is one, and otherwise the lowest, preferring those without side reactions. Each saddle has a negative curvature in DFT, and was followed down on both sides. A lower path, or another reaction altogether, may exist. Any barrier between the gas and the path's start wasn't searched for in DFT.", "zero_point_terms": "They are harmonic, from the vibrations of 14 atoms at and around the reacting bonds, with all the others held. Each is for r²SCAN+rVV10's own states, and needn't suit a method whose value is between others. None is given for a value whose free molecule isn't wholly among those atoms.", "warnings": "The optimiser's points go through the program's interface for dynamics, which can warn of a trajectory's energy whenever the search jumps to an unrelated structure. A real change of electronic state at a given structure shows against its single point, and is then listed as a doubt."}, "known_errors": ["This sort of step missed our check against measurements. Against 4 measured apparent activation energies, of silanes with silica's OH and of water with Al–CH₃, with zero-point terms added, r²SCAN+rVV10 was off by 0.27 eV on average (31% of their mean size), and too low in 2. On the same structures the error was 0.26 eV (30%) in HSE06-D3(BJ), 0.28 eV (33%) in rev-vdW-DF2, 0.48 eV (56%) in RPBE. Of 5 differences over 0.3 eV between those cases, r²SCAN+rVV10 had the right sign in 3, and was off by 0.45 eV (55%) on average. One reference was measured in supercritical CO₂, and one is our slope through two measured rates. No barrier of a metal precursor, or on a nitride, was checked. As a rough test of energies, one molecule's ligand exchanges in r²SCAN+rVV10 released this share of a whole cycle's measured heat, which includes the film's condensation: 72% for Al₂O₃.", "In 97 random steps of this kind, searched with one potential, a second search with twice the tries found a path more than 0.1 eV lower, or one with no barrier, in 16, where barriers averaged 0.9 eV. Three slower ones hadn't ended, and neither search can find a mechanism that wasn't among its routes.", "On our structures, mostly of non-metals, VASP's single points repeated 133 of r²SCAN+rVV10's barriers to 0.008 eV on average (1% of their mean size), and 159 reaction energies to 0.012 eV (1%). A finer k-mesh moved such values by under 0.01 eV on average (under 1%), and by 0.17 eV at most.", "Energies are electronic ones, extrapolated to no smearing, with no zero-point, thermal or entropy terms and no spin–orbit coupling. They hold for this slab and coverage, and the slab's size wasn't varied for this case."], "reacting_bonds": {"site_and_mechanism": "at the grafted Ni, with the molecule's proton passed on by an OH bonded to one Si", "bonds_to_form": ["Ni112–S127", "H128–O105", "H109–O119"], "bonds_to_break": ["S127–H128", "O105–H109"], "bonds_free_to_break_or_stay": ["Ni112–O115", "Ni112–O119"]}, "outcome": "One saddle was found on the path. The path's largest rise is from the adsorbed complex to the products apart.", "values": [{"quantity": "barrier", "definition": "The energy of the saddle less that of the adsorbed complex. The path itself starts 0.05 eV above the latter, and no barrier between those two was calculated.", "eV": {"r²SCAN+rVV10": 0.43, "HSE06-D3(BJ)": 0.4, "rev-vdW-DF2": 0.24, "RPBE": 0.18, "ωB97M-V": 0.67}, "agreement": "The slab's 4 methods with dispersion span 0.43 eV, or 100% of r²SCAN+rVV10's value.", "zero_point_term_to_add_eV": {"r²SCAN+rVV10": -0.1}}, {"quantity": "saddle's energy from the gas", "definition": "The energy of the saddle less that of the reactants apart. It's negative where the saddle lies below the gas's level.", "eV": {"r²SCAN+rVV10": -0.15, "HSE06-D3(BJ)": -0.13, "rev-vdW-DF2": -0.2, "RPBE": 0.27, "ωB97M-V": 0.14}, "agreement": "The slab's 4 methods with dispersion disagree on the sign, and span 0.34 eV, or 227% of r²SCAN+rVV10's value. RPBE, without dispersion, has the opposite sign to r²SCAN+rVV10.", "zero_point_term_to_add_eV": {"r²SCAN+rVV10": -0.03}}, {"quantity": "reverse barrier", "definition": "The energy of the saddle less that of the path's end.", "eV": {"r²SCAN+rVV10": 0.1, "HSE06-D3(BJ)": 0.16, "rev-vdW-DF2": 0.09, "RPBE": 0.15, "ωB97M-V": 0.24}, "agreement": "The slab's 4 methods with dispersion span 0.15 eV.", "zero_point_term_to_add_eV": {"r²SCAN+rVV10": -0.13}}, {"quantity": "largest rise", "definition": "Each method's own largest rise from one state to a later one, between the reactants and the products, among the states that it calculated. In r²SCAN+rVV10 it's from the adsorbed complex to the products apart.", "eV": {"r²SCAN+rVV10": 1.42, "HSE06-D3(BJ)": 1.33, "rev-vdW-DF2": 0.96, "RPBE": 0.27, "ωB97M-V": 1.52}, "agreement": "The slab's 4 methods with dispersion span 0.56 eV, or 39% of r²SCAN+rVV10's value."}, {"quantity": "adsorption energy", "definition": "The energy of the adsorbed complex less that of the reactants apart. It's negative where the gas binds, before it reacts. Only places near the reacting sites were searched.", "eV": {"r²SCAN+rVV10": -0.58, "HSE06-D3(BJ)": -0.53, "rev-vdW-DF2": -0.45, "RPBE": 0.08, "ωB97M-V": -0.54}, "agreement": "The slab's 4 methods with dispersion agree on the sign, and span 0.13 eV, or 22% of r²SCAN+rVV10's value. RPBE, without dispersion, has the opposite sign to r²SCAN+rVV10.", "zero_point_term_to_add_eV": {"r²SCAN+rVV10": 0.07}}, {"quantity": "reaction energy", "definition": "The energy of the products apart less that of the reactants apart. It's negative where the step releases energy. The surface after was relaxed from this path's end, and may not be in its lowest form.", "eV": {"r²SCAN+rVV10": 0.83, "HSE06-D3(BJ)": 0.8, "rev-vdW-DF2": 0.51, "RPBE": 0.12, "ωB97M-V": 0.99}, "agreement": "The slab's 4 methods with dispersion agree on the sign, and span 0.48 eV, or 58% of r²SCAN+rVV10's value. RPBE, without dispersion, has the same sign as r²SCAN+rVV10."}, {"quantity": "reaction energy to the lowest product found", "definition": "The same equation's energy, to the lowest product of a separate search over sites and conformers, which a learned potential proposed and DFT relaxed. No path to that product was calculated. This case's series take this value. Its route or site, before it relaxed: at the grafted Ni, with the molecule's proton passed on by an OH bonded to one Si. In it O105 is bonded to H128, Si82 and Ni112; Ni112 is bonded to O98, O105 and S127; S127 is bonded to H129 and Ni112; H128 is bonded to O105.", "eV": {"r²SCAN+rVV10": 0.76, "HSE06-D3(BJ)": 0.7, "rev-vdW-DF2": 0.44, "RPBE": 0.04, "ωB97M-V": 0.89}, "agreement": "The slab's 4 methods with dispersion agree on the sign, and span 0.45 eV, or 59% of r²SCAN+rVV10's value. RPBE, without dispersion, has the same sign as r²SCAN+rVV10."}, {"quantity": "reaction energy before anything leaves", "definition": "The energy of the path's end less that of the reactants apart.", "eV": {"r²SCAN+rVV10": -0.26, "HSE06-D3(BJ)": -0.29, "rev-vdW-DF2": -0.29, "RPBE": 0.11, "ωB97M-V": -0.11}, "agreement": "The slab's 4 methods with dispersion agree on the sign, and span 0.18 eV, or 69% of r²SCAN+rVV10's value. RPBE, without dispersion, has the opposite sign to r²SCAN+rVV10.", "zero_point_term_to_add_eV": {"r²SCAN+rVV10": 0.1}}, {"quantity": "desorption energy of what leaves", "definition": "The energy of the products apart less that of the path's end. It includes the surface's relaxation afterwards, and no barrier to it was searched for.", "eV": {"r²SCAN+rVV10": 1.09, "HSE06-D3(BJ)": 1.09, "rev-vdW-DF2": 0.8, "RPBE": 0.01, "ωB97M-V": 1.09}, "agreement": "The slab's 4 methods with dispersion agree on the sign, and span 0.29 eV, or 27% of r²SCAN+rVV10's value."}], "rate_constants": {"about": "log₁₀ of rates in s⁻¹ over one saddle at one site, by harmonic transition-state theory. Each takes its method's energies, and r²SCAN+rVV10's quantum vibrations of the atoms that the zero-point terms cover, with those under 50 cm⁻¹ raised to that. The spread is that of the methods with dispersion. It isn't the whole error, since tunnelling, other paths, anharmonic motion and the other atoms' entropy are left out. None is given where a barrier is too low for the theory, or from a molecule that the method binds by under 3kT. They haven't been checked against measurements, and aren't rates of growth or etching.", "tables": [{"of": "From the gas over the saddle. It's for a free site and an ideal gas at 1 Torr, and holds while adsorbed molecules mostly desorb again. None is given where they would mostly fill the site. The products lie above this saddle, so the whole step can be far slower.", "rates": [{"celsius": 100, "log10_per_second": {"r²SCAN+rVV10": 4.4, "HSE06-D3(BJ)": 4.1, "rev-vdW-DF2": null, "RPBE": -1.3, "ωB97M-V": 0.5}}, {"celsius": 200, "log10_per_second": {"r²SCAN+rVV10": 3.9, "HSE06-D3(BJ)": 3.6, "rev-vdW-DF2": 4.4, "RPBE": -0.6, "ωB97M-V": 0.8}, "spread_in_decades": 3.6}, {"celsius": 300, "log10_per_second": {"r²SCAN+rVV10": 3.5, "HSE06-D3(BJ)": 3.4, "rev-vdW-DF2": 4.0, "RPBE": -0.2, "ωB97M-V": 1.0}, "spread_in_decades": 3.0}, {"celsius": 400, "log10_per_second": {"r²SCAN+rVV10": 3.3, "HSE06-D3(BJ)": 3.2, "rev-vdW-DF2": 3.7, "RPBE": 0.2, "ωB97M-V": 1.2}, "spread_in_decades": 2.5}]}, {"of": "From the adsorbed complex over the saddle. The molecule can desorb instead, so this doesn't rank gases by how readily they react. The products lie above this saddle, so the whole step can be far slower.", "rates": [{"celsius": 100, "log10_per_second": {"r²SCAN+rVV10": 7.9, "HSE06-D3(BJ)": 8.4, "rev-vdW-DF2": 10.5, "RPBE": null, "ωB97M-V": 4.6}, "spread_in_decades": 5.9}, {"celsius": 200, "log10_per_second": {"r²SCAN+rVV10": 8.9, "HSE06-D3(BJ)": 9.2, "rev-vdW-DF2": 10.9, "RPBE": null, "ωB97M-V": 6.3}, "spread_in_decades": 4.6}, {"celsius": 300, "log10_per_second": {"r²SCAN+rVV10": 9.5, "HSE06-D3(BJ)": 9.7, "rev-vdW-DF2": 11.1, "RPBE": null, "ωB97M-V": 7.3}, "spread_in_decades": 3.8}, {"celsius": 400, "log10_per_second": {"r²SCAN+rVV10": 9.9, "HSE06-D3(BJ)": 10.1, "rev-vdW-DF2": 11.3, "RPBE": null, "ωB97M-V": 8.1}, "spread_in_decades": 3.2}]}, {"of": "Backwards from the path's end over the saddle. The molecule can desorb instead, so this doesn't rank gases by how readily they react.", "rates": [{"celsius": 100, "log10_per_second": {"r²SCAN+rVV10": null, "HSE06-D3(BJ)": null, "rev-vdW-DF2": null, "RPBE": null, "ωB97M-V": 10.9}}, {"celsius": 200, "log10_per_second": {"r²SCAN+rVV10": null, "HSE06-D3(BJ)": null, "rev-vdW-DF2": null, "RPBE": null, "ωB97M-V": 11.2}}, {"celsius": 300, "log10_per_second": {"r²SCAN+rVV10": null, "HSE06-D3(BJ)": null, "rev-vdW-DF2": null, "RPBE": null, "ωB97M-V": 11.5}}, {"celsius": 400, "log10_per_second": {"r²SCAN+rVV10": null, "HSE06-D3(BJ)": null, "rev-vdW-DF2": null, "RPBE": null, "ωB97M-V": 11.6}}]}]}, "notes": ["HSE06-D3(BJ)'s values are less sure, since the program warned of the adsorbed complex (dispersion reference change)."], "states": {"about": "All of these are r²SCAN+rVV10's, unless a key names another method. An atom's number is its place in the cell, and a bonded neighbour is any atom within about 1.3 times the sum of the covalent radii, which at a saddle can be a mere contact. Energies count from the surface before the step, with any arriving gas far away. An imaginary wavenumber is from DFT's curvature along a direction that the optimiser's model gave, so its size is a lower limit. Stiff vibrations are the harmonic ones above 1300 cm⁻¹, of the atoms around the reacting bonds alone. Atoms' moments are Hirshfeld's. A slab's gap and edges are those of the whole thin slab at its k-points, surface states and underside included, so they aren't the material's own. Where a molecule has no bound empty level, its LUMO is a state of its box. The dipole is the whole cell's, and is positive where its positive end is on top.", "in_order": [{"state": "the surface before the step", "is": "a minimum", "lengths_Å": {"H109–O119": 1.7, "O105–H109": 0.98, "Ni112–O115": 1.91, "Ni112–O119": 1.93}, "stiff_vibrations_per_cm": [1403, 1544, 3336, 3692], "bonded_neighbours_Å": {"O105": "H109 0.98, Si82 1.61", "H109": "O105 0.98", "Ni112": "O98 1.83, O115 1.91, O119 1.93, O104 2.09", "O115": "C114 1.27, Ni112 1.91", "O119": "C117 1.29, Ni112 1.93"}, "bader_charges_e": {"O105": -1.5, "H109": 0.65, "Ni112": 1.33, "O115": -1.21, "O119": -1.22}, "moments_muB": {"cell": 2.0, "Ni112": 1.7}, "gap_eV": {"r²SCAN+rVV10": 2.45, "HSE06-D3(BJ)": 4.42}, "band_edges_from_the_vacuum_eV": {"r²SCAN+rVV10": {"highest_filled": -5.74, "lowest_empty": -3.29}, "HSE06-D3(BJ)": {"highest_filled": -6.51, "lowest_empty": -2.09}}, "dipole_e_Å": 0.48}, {"state": "the arriving gas", "is": "a molecule of H₂S", "lengths_Å": {"S127–H128": 1.34}, "stiff_vibrations_per_cm": [2703, 2716], "bonded_neighbours_Å": {"S127": "H129 1.34, H128 1.34", "H128": "S127 1.34"}, "bader_charges_e": {"S127": 0.05, "H128": -0.03}, "homo_lumo_gap_eV": {"r²SCAN+rVV10": 6.17, "HSE06-D3(BJ)": 6.44}}, {"state": "the adsorbed complex", "is": "a minimum off the path, the lowest that was found with the gas whole, which may lie at another site", "energy_eV": -0.58, "lengths_Å": {"S127–H128": 1.35, "S127–Ni112": 2.49, "H128–O97": 2.03}, "stiff_vibrations_per_cm": [1407, 1546, 2567, 2691, 3211, 3813], "bonded_neighbours_Å": {"O97": "H101 0.97, Si73 1.64", "Ni112": "O98 1.91, O115 1.96, O119 1.99, O104 2.13, S127 2.49", "S127": "H129 1.34, H128 1.35, Ni112 2.49", "H128": "S127 1.35"}, "bader_charges_e": {"O97": -1.46, "Ni112": 1.31, "S127": -0.01, "H128": 0.1, "sum over the atoms from the gas": 0.11}, "moments_muB": {"cell": 2.0, "Ni112": 1.69}, "gap_eV": {"r²SCAN+rVV10": 2.01, "HSE06-D3(BJ)": 4.27}, "dipole_e_Å": 0.4}, {"state": "the path's start", "is": "a minimum", "energy_eV": -0.53, "lengths_Å": {"Ni112–S127": 2.46, "H128–O105": 2.1, "H109–O119": 1.68, "S127–H128": 1.35, "O105–H109": 0.99, "Ni112–O115": 1.92, "Ni112–O119": 1.95}}, {"state": "the saddle", "is": "a saddle", "energy_eV": -0.15, "lengths_Å": {"Ni112–S127": 2.34, "H128–O105": 1.14, "H109–O119": 1.35, "S127–H128": 1.75, "O105–H109": 1.09, "Ni112–O115": 1.92, "Ni112–O119": 1.97}, "angles_deg": {"H128–S127–Ni112": 82, "O115–Ni112–S127": 111, "O119–Ni112–S127": 98, "S127–H128–O105": 161, "H109–O105–H128": 98, "O105–H109–O119": 160, "Ni112–O119–H109": 103}, "imaginary_wavenumber_per_cm": 355, "stiff_vibrations_per_cm": [1322, 1400, 1546, 1588, 1952, 2673, 3766], "bonded_neighbours_Å": {"O105": "H109 1.09, H128 1.14, Si82 1.66", "H109": "O105 1.09", "Ni112": "O98 1.84, O115 1.92, O119 1.97, S127 2.34", "O115": "C114 1.26, Ni112 1.92", "O119": "C117 1.30, Ni112 1.97", "S127": "H129 1.34, H128 1.75, Ni112 2.34", "H128": "O105 1.14, S127 1.75"}, "bader_charges_e": {"O105": -1.43, "H109": 0.66, "Ni112": 1.25, "O115": -1.21, "O119": -1.23, "S127": -0.41, "H128": 0.53}, "moments_muB": {"cell": 2.0, "Ni112": 1.64, "S127": 0.11}, "gap_eV": {"r²SCAN+rVV10": 2.37, "HSE06-D3(BJ)": 4.37}, "dipole_e_Å": 0.51, "other_bonds_since_the_reactants": "O104–Ni112 parted"}, {"state": "the path's end", "is": "a minimum", "energy_eV": -0.26, "lengths_Å": {"Ni112–S127": 2.28, "H128–O105": 1.0, "H109–O119": 1.04, "S127–H128": 2.15, "O105–H109": 1.45, "Ni112–O115": 1.94, "Ni112–O119": 2.0}, "stiff_vibrations_per_cm": [1351, 1480, 1571, 2451, 2673, 3041, 3775], "bonded_neighbours_Å": {"O105": "H128 1.00, Si82 1.64", "H109": "O119 1.04", "Ni112": "O98 1.82, O115 1.94, O119 2.00, S127 2.28", "O115": "C114 1.25, Ni112 1.94", "O119": "H109 1.04, C117 1.33, Ni112 2.00", "S127": "H129 1.34, Ni112 2.28", "H128": "O105 1.00"}, "bader_charges_e": {"O105": -1.47, "H109": 0.67, "Ni112": 1.23, "O115": -1.2, "O119": -1.24, "S127": -0.47, "H128": 0.61}, "moments_muB": {"cell": 2.0, "Ni112": 1.64, "S127": 0.12}, "gap_eV": {"r²SCAN+rVV10": 2.24, "HSE06-D3(BJ)": 3.67}, "dipole_e_Å": 0.68, "other_bonds_since_the_reactants": "O104–Ni112 parted"}, {"state": "the surface after the step", "is": "a minimum", "lengths_Å": {"Ni112–S127": 2.14, "H128–O105": 0.96, "S127–H128": 3.19}, "stiff_vibrations_per_cm": [2647, 3816, 3843], "bonded_neighbours_Å": {"O105": "H128 0.96, Si82 1.67, Ni112 2.07", "Ni112": "O98 1.79, O105 2.07, S127 2.14", "S127": "H129 1.35, Ni112 2.14", "H128": "O105 0.96"}, "bader_charges_e": {"O105": -1.41, "Ni112": 1.07, "S127": -0.37, "H128": 0.62}, "moments_muB": {"cell": 2.0, "Ni112": 1.58, "S127": 0.21, "O98": 0.13}, "gap_eV": {"r²SCAN+rVV10": 2.17, "HSE06-D3(BJ)": 3.69}, "band_edges_from_the_vacuum_eV": {"r²SCAN+rVV10": {"highest_filled": -6.96, "lowest_empty": -4.8}, "HSE06-D3(BJ)": {"highest_filled": -7.54, "lowest_empty": -3.86}}, "dipole_e_Å": -0.02, "other_bonds_since_the_reactants": "O105–Ni112 formed, and O104–Ni112 parted"}, {"state": "the leaving gas", "is": "a molecule of C₅H₈O₂", "lengths_Å": {"H109–O119": 1.04}, "stiff_vibrations_per_cm": [1330, 1546, 1636, 2492], "bonded_neighbours_Å": {"H109": "O119 1.04", "O115": "C114 1.25", "O119": "H109 1.04, C117 1.31"}, "bader_charges_e": {"H109": 0.65, "O115": -1.2, "O119": -1.2}, "homo_lumo_gap_eV": {"r²SCAN+rVV10": 4.02, "HSE06-D3(BJ)": 4.88}}]}, "structures": {"about": "Positions in Å of the reacting groups and the atoms that hold them, with the vacuum along +z. The slab is periodic in its plane, so two bonded atoms may be printed a cell apart. The minima and saddles are r²SCAN+rVV10's.", "the path's start": "Si82 3.38 2.81 12.80; O98 3.55 -1.44 13.88; O105 3.23 2.18 14.27; H109 4.08 1.86 14.66; Ni112 4.73 -0.86 15.21; C113 7.41 -1.44 18.39; C114 6.64 -0.73 17.31; O115 5.73 -1.41 16.76; C116 6.97 0.60 17.00; C117 6.33 1.39 16.04; C118 6.77 2.80 15.78; O119 5.36 0.99 15.31; H120 8.16 -0.80 18.85; H121 6.72 -1.80 19.15; H122 7.89 -2.32 17.96; H123 7.78 1.06 17.55; H124 5.91 3.47 15.79; H125 7.52 3.14 16.50; H126 7.20 2.85 14.78; S127 2.60 -0.35 16.34; H128 2.41 0.60 15.39; H129 2.93 0.56 17.27", "the saddle": "Si82 3.41 2.82 12.73; O98 3.42 -1.48 13.87; O105 3.32 2.26 14.29; H109 4.23 1.84 14.71; Ni112 4.00 -0.67 15.42; C113 6.46 -1.38 18.75; C114 5.87 -0.65 17.59; O115 4.85 -1.18 17.06; C116 6.48 0.56 17.17; C117 6.06 1.32 16.09; C118 6.78 2.57 15.68; O119 5.06 0.99 15.34; H120 7.25 -0.82 19.25; H121 5.67 -1.63 19.46; H122 6.87 -2.33 18.39; H123 7.35 0.90 17.71; H124 6.06 3.39 15.56; H125 7.55 2.85 16.39; H126 7.23 2.40 14.70; S127 1.91 0.31 15.81; H128 2.58 1.55 14.78; H129 2.11 1.05 16.91", "the path's end": "Si82 3.40 2.84 12.75; O98 3.42 -1.56 13.91; O105 3.33 2.29 14.29; H109 4.44 1.57 14.88; Ni112 3.73 -0.77 15.53; C113 6.35 -1.52 18.78; C114 5.71 -0.77 17.65; O115 4.64 -1.22 17.18; C116 6.39 0.40 17.18; C117 5.99 1.17 16.13; C118 6.70 2.39 15.66; O119 4.92 0.83 15.42; H120 6.68 -0.84 19.56; H121 5.65 -2.25 19.18; H122 7.23 -2.04 18.40; H123 7.30 0.68 17.68; H124 6.00 3.23 15.60; H125 7.53 2.65 16.30; H126 7.07 2.22 14.64; S127 1.72 0.23 15.92; H128 2.59 1.72 14.65; H129 1.96 0.98 17.01"}, "run_times": ["search for the lowest product with the learned potential PET-MAD and D3(BJ), 2 runs (129 to 141 atoms): 577 to 1,050 s each on 16 vCPUs (AMD EPYC).", "first guesses at the step's saddles with the learned potential PET-MAD and D3(BJ), 2 runs (129 to 141 atoms): 653 to 883 s each on 16 vCPUs (AMD EPYC, Intel Xeon).", "relaxations with a learned potential, and not DFT, 3 runs (114 to 129 atoms): 25 to 36 s each on one shared H100.", "checks of the proposed structures with the learned potential PET-MAD and D3(BJ), 3 runs (129 to 141 atoms): 124 to 2,930 s each on 8 vCPUs (AMD EPYC).", "r²SCAN+rVV10 relaxation in our DFT code, with the learned potential PET-MAD choosing the steps, 25 runs (112 to 129 atoms): 32 to 1,270 s each on 16 vCPUs (AMD EPYC, Intel Xeon).", "r²SCAN+rVV10 single point in our DFT code, with a search for lower electronic states, 25 runs (112 to 129 atoms): 43 to 1,047 s each on 16 vCPUs (AMD EPYC, AMD EPYC 9755, Intel Xeon, Intel Xeon 6975P-C).", "r²SCAN+rVV10 relaxation of a molecule in our DFT code, with the learned potential PET-MAD choosing the steps (29 atoms): 91 s on 16 vCPUs (Intel Xeon).", "r²SCAN+rVV10 single point of a molecule in our DFT code, with a search for lower electronic states (29 atoms): 116 s on 16 vCPUs (AMD EPYC).", "search for the step's paths with the learned potential PET-MAD and D3(BJ) (129 atoms): 5,485 s on 16 vCPUs (AMD EPYC).", "searches for saddles and their ends with a learned potential, and not DFT, 3 runs (129 atoms): 28 to 215 s each on one shared H100.", "turning groups about their bonds, with no energies: 2 s on 4 vCPUs (Intel Xeon).", "r²SCAN+rVV10 relaxation of a molecule in our DFT code, with the learned potential PET-MAD choosing the steps, 3 runs (3 to 15 atoms): 14 to 102 s each on 8 vCPUs (AMD EPYC, Intel Xeon).", "r²SCAN+rVV10 single point of a molecule in our DFT code, with a search for lower electronic states, 3 runs (3 to 15 atoms): 20 to 73 s each on 8 vCPUs (AMD EPYC, AMD EPYC 9755, Intel Xeon).", "r²SCAN+rVV10 search for saddles and their ends in our DFT code, with the learned potential PET-MAD choosing the steps (129 atoms): 6,649 s on 16 vCPUs (Intel Xeon).", "rev-vdW-DF2 single point in our DFT code, with a search for lower electronic states, 2 runs (114 to 126 atoms): 210 to 228 s each on 16 vCPUs (Intel Xeon).", "RPBE single point in our DFT code, with a search for lower electronic states, 2 runs (114 to 126 atoms): 156 to 313 s each on 16 vCPUs (Intel Xeon).", "HSE06-D3(BJ) single point in our DFT code, with a search for lower electronic states (114 atoms): 670 s on 16 vCPUs (AMD EPYC).", "a run of our DFT code that needed more memory, 2 runs (114 to 129 atoms): 1,932 to 12,450 s each on 16 vCPUs (Intel Xeon 6975P-C, Intel Xeon Platinum 8488C).", "ωB97M-V single point in our DFT code, with a search for lower electronic states, 2 runs (114 to 126 atoms): 56 to 76 s each on one H100.", "rev-vdW-DF2 single point of a molecule in our DFT code, with a search for lower electronic states, 2 runs (3 to 15 atoms): 12 to 48 s each on 8 vCPUs (AMD EPYC, Intel Xeon).", "RPBE single point of a molecule in our DFT code, with a search for lower electronic states, 2 runs (3 to 15 atoms): 6 to 27 s each on 8 vCPUs (AMD EPYC, Intel Xeon).", "HSE06-D3(BJ) single point of a molecule in our DFT code, with a search for lower electronic states, 2 runs (3 to 15 atoms): 11 to 69 s each on 8 vCPUs (AMD EPYC, Intel Xeon).", "ωB97M-V single point of a molecule in our DFT code, with a search for lower electronic states, 2 runs (3 to 15 atoms): 30 to 74 s each on 8 vCPUs (AMD EPYC).", "HSE06-D3(BJ) single point in our DFT code, with a search for lower electronic states (126 atoms): 28 s on one H100.", "rev-vdW-DF2 single points on 4 structures in our DFT code, with a search for lower electronic states (129 atoms): 1,134 s on 16 vCPUs (Intel Xeon).", "RPBE single points on 4 structures in our DFT code, with a search for lower electronic states (129 atoms): 791 s on 16 vCPUs (Intel Xeon).", "HSE06-D3(BJ) single points on 4 structures in our DFT code, with a search for lower electronic states (129 atoms): 108 s on one H100.", "ωB97M-V single points on 4 structures in our DFT code, with a search for lower electronic states (129 atoms): 280 s on one H100.", "r²SCAN+rVV10 force constants by finite differences in our DFT code, 5 runs (114 to 129 atoms): 1,621 to 4,272 s each on 16 vCPUs (AMD EPYC, Intel Xeon, Intel Xeon 6975P-C).", "r²SCAN+rVV10 force constants by finite differences in our DFT code, 2 runs (3 to 15 atoms): 31 to 236 s each on 8 vCPUs (AMD EPYC, Intel Xeon)."]}